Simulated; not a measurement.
{"formula": "SrPdPtGa2", "space_group": "P4/nmm", "property": "Bader charges", "method": {"name": "r²SCAN, with Bader's analysis of the density", "program": "our DFT code", "known_error": "In our tests on over 100 crystals, our DFT code's and VASP's mean charges of an element differed by 0.01 e in the median, and by about 0.3 e at most, in perchlorates, where our DFT code's match a calculation with all the electrons."}, "notes": ["Sites are numbered by element in the order of the structure's list, and are given only where an element's atoms differ by 0.05 e or more.", "A Bader charge is not an oxidation state: in a salt it's usually smaller, and in an alloy it also counts how the atoms share the space.", "Our own script averages the atoms' charges, and gives any maximum of the density on a bond between two like atoms of a non-metal or metalloid to those atoms.", "Electrons between the atoms, as in an electride, count as an atom's unless the density has a maximum there.", "The values leave out spin–orbit coupling."], "values": {"mean_charges_e": {"Sr": 1.42, "Pd": -1.05, "Pt": -1.0, "Ga": 0.31}, "charges_of_unlike_sites_e": {"Ga1": 0.21, "Ga2": 0.41}, "mean_basin_volumes_Å3": {"Sr": 18.1, "Pd": 24.5, "Pt": 23.9, "Ga": 16.4}}, "structure": {"origin_choice": 2, "cell": {"a": 4.402, "c": 10.247}, "sites": [["Sr", "2c", 0.25, 0.25, 0.2457], ["Pd", "2c", 0.25, 0.25, 0.6283], ["Pt", "2a", 0.75, 0.25, 0], ["Ga", "2b", 0.75, 0.25, 0.5], ["Ga", "2c", 0.25, 0.25, 0.8772]], "relaxed_in": "r²SCAN", "starting_structure": "a calculated one from the Open Quantum Materials Database"}, "ground_state": {"method": "r²SCAN", "program": "our DFT code", "energy_above_hull_meV_per_atom": 62, "magnetic_order": "none"}, "notes_on_the_results": {"notes": ["The remaining notes are on the crystal's structure and ground state.", "The crystal lies 62 meV per atom above another structure of this formula, one from OQMD in space group P4/nmm too but with its atoms arranged differently."]}, "run_times": {"this_property": ["Our DFT code, r²SCAN single point with Bader charges (10 atoms, 432 k-points): 59 s on 4 vCPUs (Intel Xeon)."]}}